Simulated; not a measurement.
{"formula": "V3Ge", "space_group": "Pm-3n", "property": "the elastic constants, and the bulk, shear and Young's moduli", "method": {"name": "small strains, starting from the crystal as relaxed in r²SCAN+rVV10", "program": "our DFT code", "run_in": "r²SCAN+rVV10", "as_run": ["Our DFT code strained the relaxed crystal, in r²SCAN+rVV10."], "in_general": "The cell is strained slightly along each independent direction, its atoms are relaxed, and the elastic constants are read from the stresses, in the ground state's own method and magnetic order. The moduli are Hill's means for a dense polycrystal at 0 K. They say how a perfect crystal gives at first, and nothing of when it yields or breaks. Our DFT code, VASP or ABINIT gives the forces and stresses, and our own scripts fit the constants to them. Outside our DFT code they also relax the atoms, and they correct VASP's stress for its cutoff."}, "notes": ["Our DFT code strained the relaxed crystal, in r²SCAN+rVV10."], "values": {"bulk_modulus_in_GPa": 201, "shear_modulus_in_GPa": 68, "Young's_modulus_in_GPa": 183}, "structure": {"cell": {"a": 4.724}, "sites": [["V", "6c", 0.25, 0, 0.5], ["Ge", "2a", 0, 0, 0]], "relaxed_in": "r²SCAN+rVV10", "starting_structure": "a measured one from the Crystallography Open Database"}, "notes_on_the_results": {"notes": ["Elastic constants in GPa (atoms relaxed under strains of about 2%): C₁₁ = 302, C₁₂ = 151, C₄₄ = 63.1.", "A polycrystal, by Hill's mean: bulk modulus 201 GPa, shear modulus 67.7 GPa, Young's modulus 183 GPa, Poisson's ratio 0.35."]}, "run_times": {"this_calculation": ["Our DFT code, r²SCAN+rVV10 relaxation in a fixed cell for the elastic constants, 3 runs (8 atoms, 14×14×14 k-mesh, spin-polarised): from 25 s (1 step) to 6.8 min (5 steps) on 16 vCPUs, summing to 11 min."]}}